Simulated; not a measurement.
{"formula": "NiRhZn2", "space_group": "P4/mmm", "property": "relaxed structure and formation energy", "method": {"name": "r²SCAN", "program": "dft", "known_error": "On alloys and other crystals with few anions or none in our tests, it missed measured formation enthalpies by 0.05 eV per atom and volumes by 1.5% on average. Its competing phases and elements may have used one too. Put on one zero, their energies agreed within 0.13 meV per atom in nine of ten, but about one magnetic run in fifty ended in another state."}, "notes": ["A learned potential took the relaxation's first steps, and DFT finished it. No distortion of lower symmetry was looked for, except any that an order of spins or orbitals brings, so the crystal may be unstable against one.", "The hull is built from a list of measured and predicted phases of these elements, in the same method. Most of those were relaxed by a learned potential and then loosely by DFT, which in a few left the potential's cell as it was.", "In our tests the cohesive energies of 22 transition metals missed by 0.4 eV per atom on average, and a compound carries its elements' errors in proportion.", "The states at the Fermi level are averaged over about 0.1 eV.", "The formation energy is relative to ferromagnetic fcc Ni, fcc Rh and hcp Zn."], "caution": "Some of these results are doubtful; see the notes after them.", "values": {"formation_energy_eV_per_atom": -0.37, "energy_above_hull_meV_per_atom": 0, "cohesive_energy_eV_per_atom": 3.63, "band_gap_eV": 0.0, "states_at_fermi_level_per_eV_per_atom": 0.3, "unenhanced_sommerfeld_coefficient_mJ_per_K2_per_mol_of_atoms": 0.71, "density_g_per_cm3": 9.7, "volume_Å3_per_atom": 12.51, "magnetic_order": "none", "dimensions_of_bonding": 3, "is_polar": false, "nearest_neighbours_Å": {"Ni–Zn": 2.53, "Rh–Zn": 2.53}, "neighbours": {"Ni": "8 Zn at 2.53 Å and 4 Rh at 2.88 Å", "Rh": "8 Zn at 2.53 Å, 4 Ni at 2.88 Å and 2 Rh at 3.02 Å", "Zn": "4 Ni at 2.53 Å, 4 Rh at 2.53 Å and 4 Zn at 2.88 Å"}, "shortest_distances_of_other_pairs_Å": {"Ni–Ni": 3.02}, "lowest_mixture_of_other_formulas": [{"formula": "Ni2RhZn3", "space_group": "Cmmm", "share_of_atoms": 0.5, "formation_energy_eV_per_atom": -0.332, "structure_is_from": "Alexandria"}, {"formula": "NiRh2Zn3", "space_group": "P-3m1", "share_of_atoms": 0.5, "formation_energy_eV_per_atom": -0.393, "structure_is_from": "Alexandria"}], "energy_above_that_mixture_meV_per_atom": -8}, "structure": {"cell": {"a": 4.074, "c": 3.016}, "sites": [["Ni", "1a", 0, 0, 0], ["Rh", "1c", 0.5, 0.5, 0], ["Zn", "2e", 0, 0.5, 0.5]], "relaxed_in": "r²SCAN", "before_relaxation": {"source": "a calculated one from the Open Quantum Materials Database", "space_group": "P4/mmm", "cell": {"a": 4.116, "c": 3.062}, "sites": [["Ni", "1a", 0, 0, 0], ["Rh", "1c", 0.5, 0.5, 0], ["Zn", "2e", 0, 0.5, 0.5]]}}, "notes_on_the_results": {"notes": ["Another structure of this formula, one from the Materials Project in space group Fm-3m, is level with the crystal, and has nearly the same volume.", "No lower state came from starting with parallel or opposed spins."]}, "run_times": {"relaxation_and_ground_state": ["The learned potential PET-OMat, first guess at the structure, which DFT may not use (4 atoms): 8 s on 4 vCPUs (AMD EPYC).", "r²SCAN single point, 9 runs: from 7 s (4 atoms, 576 k-points, light settings) to 19 s (8 atoms, 288 k-points, spin-polarised, light settings) on 4 vCPUs (AMD EPYC), summing to 1.8 min.", "r²SCAN relaxation (4 atoms, 700 k-points, 6 steps): 12 s on 4 vCPUs (AMD EPYC).", "r²SCAN relaxation (4 atoms, 4,312 k-points, 6 steps): 14 s on 16 vCPUs (AMD EPYC).", "r²SCAN single point with band energies (4 atoms, 882 k-points, bands at 373 k-points): 18 s on 4 vCPUs (AMD EPYC).", "Together these used 13 vCPU-minutes."]}}